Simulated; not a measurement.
{"formula": "CsTi(C2O4)2·5H2O", "space_group": "P2_1/m", "property": "magnetic ordering temperature, exchange couplings and magnons", "method": {"name": "r²SCAN+U+rVV10 (U = 1.4 eV on Ti) fit to collinear orders' energies, with a classical Monte Carlo", "program": "The DFT code and UppASD 6.0.2", "known_error": "On oxides and fluorides with a U it was mostly too low, and came within a quarter of the measured ordering temperature for 7 of 9 in our first test but only 1 of 11 in a second, where it gave 0.1 to 2 times the measured one, and it was far too high for a ferromagnetic iodide."}, "notes": ["These values belong to the calculated collinear order, which may well not be the real one, and another order would have others.", "The couplings are from the energies of collinear orders, with the relaxed crystal held. 15 runs were made, in cells of up to 116 atoms. The k-meshes have 8 to 16 points.", "The remaining notes are on the crystal's structure and ground state.", "r²SCAN+U+rVV10 can choose the wrong magnetic order, or give one to a crystal that really has none.", "A U can give moments to a compound with one d electron that really has none, as it does the metal SrVO₃, and VO₂, whose ions really pair."], "caution": "Some of these results are doubtful; see the notes after them.", "structure": {"cell": {"a": 6.222, "b": 11.469, "c": 7.958, "beta": 97.79}, "sites": [["Cs", "2e", 0.0597, 0.25, 0.2168], ["Ti", "2e", 0.3398, 0.25, 0.724], ["H", "4f", 0.0639, 0.678, 0.3724], ["H", "4f", 0.1898, 0.5308, 0.2332], ["H", "4f", 0.2416, 0.5049, 0.428], ["H", "4f", 0.3194, 0.679, 0.0602], ["H", "4f", 0.4649, 0.6817, 0.5553], ["C", "4f", 0.2708, 0.0316, 0.9077], ["C", "4f", 0.3405, 0.5102, 0.7405], ["O", "2e", 0.0191, 0.25, 0.61], ["O", "2e", 0.48, 0.25, 0.5021], ["O", "2e", 0.6447, 0.25, 0.8716], ["O", "4f", 0.1309, 0.5352, 0.341], ["O", "4f", 0.243, 0.5399, 0.0208], ["O", "4f", 0.248, 0.1407, 0.9168], ["O", "4f", 0.3622, 0.6155, 0.7142], ["O", "4f", 0.3708, 0.0729, 0.6404]], "relaxed_in": "r²SCAN+U+rVV10 (U = 1.4 eV on Ti)", "starting_structure": "a measured one from the Crystallography Open Database"}, "values": {"curie_temperature_K": null}, "ground_state": {"method": "r²SCAN+U+rVV10", "program": "dft", "energy_above_hull_meV_per_atom": 39, "magnetic_order": "ferromagnetic", "kind_of_order_is_decided_in_this_method": false}, "notes_on_the_results": {"notes": ["The fit is too poor for any of the figures below to be given as a value. Such a misfit comes from couplings of more than two spins, from orbitals that are filled differently in different orders, or from longer couplings than could be fitted.", "They are fitted to E = −Σ J e·e over pairs of unit vectors, so a positive J favours parallel spins. There are 6 couplings, out to 8.7 Å, which take in those of longer bonds. Of the couplings, 1 is too small to tell from none, and taken as none. The fit misses the energies by 0.00 meV per spin, where those energies span 0.01 meV per spin. The spins are Ti 1.0 μB, by the orders' net moments.", "No coupling reaches 0.01 meV, so its spins are as good as free, and there are no values.", "The remaining notes are on the crystal's structure and ground state.", "Its volume ends 6% smaller than in the measured structure from which it began. The calculation leaves out thermal and zero-point expansion.", "The magnetic order is undecided, since the lowest states are too close to rank with confidence.", "The gap depends on the order: in r²SCAN+U+rVV10 and on the same k-points, another state, with opposed spins and no net moment, has a gap that is 0.08 eV wider."]}, "run_times": {"this_property": ["r²SCAN+U+rVV10 single point, 15 runs (spin-polarised): from 15 s (58 atoms, 16 k-points) to 37 s (116 atoms, 12 k-points) on 16 vCPUs (AMD EPYC), summing to 6.7 min."]}}